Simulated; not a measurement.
{"formula": "WPt6Cu5", "space_group": "Cmmm", "property": "vacancy", "of": {"defect": "W vacancy", "charge": 0}, "method": {"name": "r²SCAN supercell, relaxed in a fixed cell", "program": "dft", "known_error": "In 25 pure metals the vacancy's energy was 0.3 eV from the measured one on average and up to 1.1 eV off; no alloy or metallic compound was checked, and of magnetic compounds only two oxides, whose O vacancies were 0.3 and 0.9 eV too high."}, "notes": ["It is in a supercell of 72 atoms that repeats every 11.0 Å.", "In the compound the chemical potential of W is at most its element's, and wherever it is lower, the vacancy costs less by as much.", "The values leave out spin–orbit coupling."], "structure": {"cell": {"a": 3.91, "b": 11.73, "c": 7.23}, "sites": [["W", "2a", 0, 0, 0], ["Pt", "4l", 0, 0.5, 0.2454], ["Pt", "8n", 0, 0.1665, 0.2504], ["Cu", "2d", 0, 0, 0.5], ["Cu", "4i", 0, 0.3327, 0], ["Cu", "4j", 0, 0.3353, 0.5]], "relaxed_in": "r²SCAN", "starting_structure": "a calculated one from the Alexandria database"}, "values": {"formation_energy_with_its_atom_put_in_its_element_eV": 1.14, "the_same_with_no_atom_moved_eV": 1.38, "element_as": "bcc W (space group Im-3m)", "change_of_net_moment_muB": 0.0}, "ground_state": {"method": "r²SCAN", "program": "dft", "energy_above_hull_meV_per_atom": 10, "magnetic_order": "none"}, "notes_on_the_results": {"notes": ["Relaxing moves the nearest atoms: 8 Pt by between 0.08 Å inwards and 0.04 Å outwards; 4 Cu by 0.05 Å inwards.", "A learned potential (PET-OMat) gave DFT its first guess, and found no other low minimum by pushing the atoms around this vacancy."]}, "run_times": {"this_property": ["The learned potential PET-OMat, relaxations of a supercell with a vacancy (71 atoms, 1 defect position): 35 s on 16 vCPUs (AMD EPYC).", "r²SCAN relaxation in a fixed cell, 2 runs (16 k-points): 44 s (72 atoms, 4 steps) and 74 s (71 atoms, 5 steps) on 16 vCPUs (Intel Xeon).", "r²SCAN single point, 5 runs: from 31 s (12 atoms, 864 k-points) to 88 s (71 atoms, 16 k-points, spin-polarised) on 16 vCPUs, summing to 5.0 min.", "r²SCAN single point (12 atoms, 96 k-points): 12 s on 4 vCPUs (Intel Xeon).", "Together these used 2.0 vCPU-hours.", "Its runs, timed or not, include those on the perfect crystal, but not any shared ones behind its element's energy."]}}